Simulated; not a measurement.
{"formula": "Cu2PdSiS4", "space_group": "I-42m", "property": "relaxed structure and formation energy", "method": {"name": "r²SCAN", "program": "dft", "known_error": "On compounds other than oxides and halides in our tests, it missed measured formation enthalpies by 0.06 eV per atom and volumes by 1.6% on average. Its competing phases and elements may have used any of our builds. Put on one zero, their energies agreed within 0.13 meV per atom in nine of ten, but about one magnetic run in fifty ended in another state."}, "notes": ["A learned potential took the relaxation's first steps, and DFT finished it. No distortion of lower symmetry was looked for, except any that an order of spins or orbitals brings, so the crystal may be unstable against one.", "The hull is built from a list of measured and predicted phases of these elements, in the same method. Most of those were relaxed by a learned potential and then loosely by DFT, which in a few left the potential's cell as it was.", "In our tests the cohesive energies of 22 transition metals missed by 0.4 eV per atom on average, and a compound carries its elements' errors in proportion.", "The states at the Fermi level are averaged over about 0.1 eV.", "Our list of phases has no other structure of this formula, so none was compared."], "structure": {"cell": {"a": 5.411, "c": 9.807}, "sites": [["Cu", "4d", 0, 0.5, 0.25], ["Pd", "2a", 0, 0, 0], ["Si", "2b", 0, 0, 0.5], ["S", "8i", 0.2296, 0.2296, 0.3766]], "relaxed_in": "r²SCAN", "before_relaxation": {"source": "a calculated one from the Alexandria database", "space_group": "I-42m", "cell": {"a": 5.426, "c": 9.982}, "sites": [["Cu", "4d", 0, 0.5, 0.25], ["Pd", "2a", 0, 0, 0], ["Si", "2b", 0, 0, 0.5], ["S", "8i", 0.23, 0.23, 0.3766]]}}, "values": {"formation_energy_eV_per_atom": -0.46, "energy_above_hull_meV_per_atom": 88, "cohesive_energy_eV_per_atom": 4.01, "band_gap_eV": 0.0, "states_at_fermi_level_per_eV_per_atom": 0.44, "unenhanced_sommerfeld_coefficient_mJ_per_K2_per_mol_of_atoms": 1.04, "density_g_per_cm3": 4.51, "volume_Å3_per_atom": 17.95, "magnetic_order": "none", "dimensions_of_bonding": 3, "is_polar": false, "nearest_neighbours_Å": {"Si–S": 2.13, "Cu–S": 2.29, "Pd–S": 2.4}, "neighbours": {"Cu": "4 S at 2.29 Å [CuS₄ tetrahedron, angles 107 to 114°]", "Pd": "4 S at 2.40 Å [PdS₄ tetrahedron, angles 105 to 119°]", "Si": "4 S at 2.13 Å [SiS₄ tetrahedron]", "S": "1 Si at 2.13 Å, 2 Cu at 2.29 Å and 1 Pd at 2.40 Å"}, "shortest_distances_of_other_pairs_Å": {"Cu–Pd": 3.65, "Cu–Si": 3.65, "Cu–Cu": 3.83, "Pd–Si": 3.83}, "lowest_mixture_of_other_formulas": [{"formula": "Cu3SiS4", "space_group": "I-42m", "share_of_atoms": 0.667, "formation_energy_eV_per_atom": -0.536, "structure_is_from": "Alexandria"}, {"formula": "PdS", "space_group": "P4_2/m", "share_of_atoms": 0.208, "formation_energy_eV_per_atom": -0.467, "structure_is_from": "the Materials Project"}, {"formula": "SiS2", "space_group": "Ibam", "share_of_atoms": 0.094, "formation_energy_eV_per_atom": -0.759, "structure_is_from": "the Materials Project"}, {"formula": "Pd2Si", "space_group": "P-62m", "share_of_atoms": 0.031, "formation_energy_eV_per_atom": -0.683, "structure_is_from": "the Materials Project"}], "energy_above_that_mixture_meV_per_atom": 88}, "notes_on_the_results": {"notes": ["Through its 4 S, Cu shares corners with 4 Cu (Cu–S–Cu 114°), 4 Pd and 4 Si. Through its 4 S, Pd shares corners with 8 Cu and 4 Si. Through its 4 S, Si shares corners with 8 Cu and 4 Pd.", "The formation energy is relative to fcc Cu, fcc Pd (ferromagnetic in r²SCAN, unlike the real metal; the moments lower that metal by about 10 meV per Pd atom), diamond Si and orthorhombic S₈.", "No lower state came from starting with parallel or opposed spins."]}, "run_times": {"relaxation_and_ground_state": ["The learned potential PET-MAD, first guess at the structure, which DFT may not use (8 atoms): 14 s on 4 vCPUs (AMD EPYC).", "r²SCAN single point, 8 runs: from 7 s (8 atoms, 245 k-points, light settings) to 28 s (16 atoms, 128 k-points, spin-polarised, light settings) on 4 vCPUs, summing to 1.8 min.", "r²SCAN single point (16 atoms, 128 k-points, spin-polarised, light settings): 15 s on 16 vCPUs (AMD EPYC).", "r²SCAN relaxation (8 atoms, 245 k-points, 5 steps): 16 s on 4 vCPUs (AMD EPYC).", "r²SCAN single point with band energies (8 atoms, 300 k-points, bands at 153 k-points): 16 s on 4 vCPUs (AMD EPYC).", "Together these used 14 vCPU-minutes."]}}